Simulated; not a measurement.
{"formula": "Y3GaN", "space_group": "Cmcm", "property": "altermagnetism and spin splitting", "method": {"name": "r²SCAN", "program": "dft", "known_error": "Its classing of a given order agreed with a second analysis for all 137 antiferromagnets in our tests, so it is as sure as the calculated order and structure."}, "caution": "The crystal's structure or ground state is in some doubt; see the notes after the results.", "values": {"is_altermagnet": false, "largest_spin_moment_within_a_sphere_μB": 0.08}, "structure": {"cell": {"a": 3.613, "b": 12.556, "c": 9.487}, "sites": [["Y", "4c", 0, 0.0527, 0.25], ["Y", "8f", 0, 0.3751, 0.051], ["Ga", "4c", 0, 0.7441, 0.25], ["N", "4a", 0, 0, 0]], "relaxed_in": "r²SCAN", "starting_structure": "a calculated one from the Alexandria database"}, "ground_state": {"method": "r²SCAN", "program": "dft", "energy_above_hull_meV_per_atom": 39, "magnetic_order": "antiferromagnetic"}, "notes_on_the_results": {"notes": ["In the calculated order, spins are parallel out to 3.61 Å, and opposed in all of the Y2–Y2 pairs at 3.75 Å and in none at 3.78 Å. An element's sites are numbered as they come in the structure. The real crystal's pattern can be another.", "It isn't an altermagnet, since a translation takes one spin's atoms to the other's, which makes the two spins' bands the same at every k-point. None of the orders that were searched is one.", "The remaining notes are on the crystal's structure and ground state.", "The crystal lies 39 meV per atom above another structure of this formula, one from OQMD in space group Pm-3m.", "DFT often gives a metal weak moments that the real one lacks, so this one's may not be real."]}}